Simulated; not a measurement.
{"formula": "Ba16Pt3Au5", "space_group": "Cm", "property": "Bader charges", "method": {"name": "r²SCAN, with Bader's analysis of the density", "program": "our DFT code", "known_error": "In our tests on over 100 crystals, our DFT code's and VASP's mean charges of an element differed by 0.01 e in the median, and by about 0.3 e at most, in perchlorates, where our DFT code's match a calculation with all the electrons."}, "notes": ["Sites are numbered by element in the order of the structure's list, and are given only where an element's atoms differ by 0.05 e or more.", "A Bader charge is not an oxidation state: in a salt it's usually smaller, and in an alloy it also counts how the atoms share the space.", "Our own script averages the atoms' charges, and gives any maximum of the density on a bond between two like atoms of a non-metal or metalloid to those atoms.", "Electrons between the atoms, as in an electride, count as an atom's unless the density has a maximum there.", "The values leave out spin–orbit coupling."], "structure": {"cell": {"a": 16.223, "b": 9.315, "c": 15.229, "beta": 90.16}, "sites": [["Ba", "2a", 0, 0, 0], ["Ba", "2a", -0.0008, 0, 0.4974], ["Ba", "2a", 0.1567, 0, 0.2764], ["Ba", "2a", 0.3195, 0, 0.7724], ["Ba", "2a", 0.4818, 0, 0.0147], ["Ba", "2a", 0.5049, 0, 0.5071], ["Ba", "2a", 0.654, 0, 0.2761], ["Ba", "2a", 0.8311, 0, 0.7642], ["Ba", "4b", 0.0804, 0.242, 0.7723], ["Ba", "4b", 0.2326, 0.2628, 0.5094], ["Ba", "4b", 0.2449, 0.2301, 0.0115], ["Ba", "4b", 0.4175, 0.2522, 0.2715], ["Pt", "2a", 0.1614, 0, 0.8894], ["Pt", "4b", 0.077, 0.2512, 0.3884], ["Au", "2a", 0.3267, 0, 0.1516], ["Au", "2a", 0.6599, 0, 0.6495], ["Au", "2a", 0.8261, 0, 0.3875], ["Au", "4b", 0.4095, 0.249, 0.8871]], "relaxed_in": "r²SCAN", "starting_structure": "a calculated one from the Alexandria database"}, "values": {"mean_charges_e": {"Ba": 0.88, "Pt": -1.88, "Au": -1.68}, "charges_of_unlike_sites_e": {"Ba1": 0.83, "Ba2": 0.88, "Ba3": 0.89, "Ba4": 0.91, "Ba5": 0.76, "Ba6": 0.93, "Ba7": 0.96, "Ba8": 0.87, "Ba9": 0.88, "Ba10": 0.83, "Ba11": 0.89, "Ba12": 0.9, "Au1": -1.75, "Au2": -1.75, "Au3": -1.61, "Au4": -1.64}, "mean_basin_volumes_Å3": {"Ba": 46.9, "Pt": 46.1, "Au": 52.3}}, "ground_state": {"method": "r²SCAN", "program": "our DFT code", "energy_above_hull_meV_per_atom": 0, "magnetic_order": "none"}, "run_times": {"this_property": ["Our DFT code, r²SCAN single point with Bader charges (24 atoms, 96 k-points): 80 s on 16 vCPUs (AMD EPYC)."]}}